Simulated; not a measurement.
{"formula": "CsNiPu2S4", "space_group": "Cmcm", "property": "band gap", "method": {"name": "HSE06, without phonons or spin–orbit coupling", "program": "dft", "known_error": "We have no test on such magnets, and in our tests on four magnetic dioxides of actinides HSE06 missed the measured gap by 0.3 eV on average."}, "notes": ["The least direct gap is taken within one spin.", "HSE06 can open a false gap in a magnetic chalcogenide, pnictide or intermetallic compound of V, Cr, Fe, Co or Ni that is really a metal, or make a real gap far too wide: in one of our tests three times the measured one.", "HSE06 with spin–orbit coupling isn't set up here for magnets.", "Spin–orbit coupling, which is left out, splits a partly filled f shell, and may change this gap markedly.", "Coordinates of k are in the reciprocal axes of the conventional cell.", "The remaining notes are on the crystal's structure and ground state.", "A partly filled 5f shell has several states in r²SCAN, and a calculation can end in one that is up to 0.1 eV per atom above the lowest, with another gap and another ranking of the magnetic orders. In our tests, r²SCAN's volumes for metals with moments on plutonium ran from 6% too small to 10% too large.", "The ground state's moments on plutonium are the spins alone, without the orbital moments that spin–orbit coupling brings. The real moments on plutonium, and their order, may be quite different, and in many such metals they vanish.", "DFT can miss strong correlation in the 5f bands of plutonium, so the real states at the Fermi level may be quite different.", "Without a U, r²SCAN can turn an insulating sulfide or selenide with moments into a metal, as r²SCAN did GaV₄S₈ in our tests, though most such metals had no gap in HSE06 either.", "r²SCAN can give a metal moments that are too large, or that the real one lacks, and can choose the wrong order."], "caution": "The crystal's structure or ground state is in some doubt; see the notes after the results.", "structure": {"cell": {"a": 4.055, "b": 14.299, "c": 13.815}, "sites": [["Cs", "4c", 0, 0.1017, 0.25], ["Ni", "4c", 0, 0.832, 0.25], ["Pu", "8f", 0, 0.366, 0.0574], ["S", "4a", 0, 0, 0], ["S", "4c", 0, 0.4086, 0.25], ["S", "8f", 0, 0.2538, 0.6104]], "relaxed_in": "r²SCAN", "starting_structure": "a calculated one from the Alexandria database"}, "values": {"band_gap_eV": 0.3, "gap_type": "indirect", "valence_top_at": "Γ", "conduction_bottom_at": "zone-boundary point k = (0, 1, 0)", "least_direct_gap_eV": 0.61, "least_direct_gap_at": "zone-boundary point k = (0, 1, 0)", "band_gap_with_spin_orbit_eV": null}, "ground_state": {"method": "r²SCAN", "program": "dft", "energy_above_hull_meV_per_atom": 1, "band_gap_eV": 0.0, "band_gap_with_spin_orbit_eV": 0.0, "magnetic_order": "ferrimagnetic", "kind_of_order_is_decided_in_this_method": false}, "notes_on_the_results": {"notes": ["Both edges belong to the majority spin.", "The remaining notes are on the crystal's structure and ground state.", "The magnetic order is undecided, since the lowest states are too close to rank with confidence."]}, "run_times": {"this_property": ["HSE06 single point with band energies, 3 runs (16 atoms, 40 k-points, spin-polarised): from 10 min (bands at 7 k-points) to 23 min (bands at 4 k-points) on 32 vCPUs (Intel Xeon), summing to 52 min.", "PBEsol+U single point, 2 runs (16 atoms, 10 k-points, spin-polarised): 41 to 75 s each on 4 vCPUs (Intel Xeon).", "PBEsol+U search for the lowest filling of the orbitals (16 atoms, 10 k-points, spin-polarised, light settings): 5.0 min on 4 vCPUs (Intel Xeon).", "Together these used 28 vCPU-hours."]}}